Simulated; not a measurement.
{"material": "amorphous In₅₇Hf₂₄Zn₁₂Ga₇ oxide", "family": "amorphous oxide semiconductors", "design": {"base": "In", "second": "Zn", "second_percent": 12, "third": "Ga", "third_percent": 7, "fourth": "Hf", "fourth_percent": 24}, "nominal_atomic_percent": {"Ga": 2.73, "Hf": 9.38, "In": 22.27, "O": 60.94, "Zn": 4.69}, "method": "One cell of this glass, which learned potentials quenched from the melt and DFT then relaxed. One cell's values scatter about the glass's. Springs kept the hot anions from pairing. So fast a quench leaves more disorder than a real glass has, and the composition may really crystallise or unmix. VASP then calculated the cells in r²SCAN+rVV10 at one k-point, without spin. A cell counts as relaxed if no force is over 0.15 eV/Å. A learned potential proposes how the ions follow a strain or a field, and directions in which it slides are pinned. That can leave one cell's modulus a fifth too high. The moduli are Voigt's averages, an upper bound. Neighbours are counted within 1.32 times the cation's usual distance to its three nearest anions, and their means are over the cations. The mean bond length averages each kind of bond's median. The formation energy is from the elements' crystals and molecules, whose runs had their own cutoff and k-meshes, with no correction. The electrons' responses are plain r²SCAN's. ε∞ is from our DFT code, by perturbation theory on a 3×3×3 mesh, with the cells as VASP had relaxed them. The ions' part of κ is VASP's, with Born charges from a finite field at one k-point. The spectrum is VASP's, of independent electrons on a 3×3×3 mesh, with the empty bands raised by HSE06's shift. Tauc's line is fitted where α is 30,000 to 200,000 per cm, and no gap is given where it ends well below the cells' lowest transitions. The index is at 633 nm, from our DFT code's ε∞, with that spectrum's dispersion.", "check_against_measurements": {"summary": "Against measurements on dense films and bulk glasses of oxides and oxynitrides, this method's mean error, and its root-mean-square error in a change, were: density 1% low and 5% (45 cases); Young's modulus 18% low and 21% (29 cases); index 1% high and 3% (34 cases); dielectric constant κ 3% low and 37% (76 cases); Tauc gap 13% low and 23% (31 cases, and 1 with no value). Over amorphous materials of all sorts, they were 1% high and 2% for 50 bond lengths, and 1% high and 13% for 53 coordination numbers. No formation energy or thermal conductivity was compared. Those cases had ε∞ from VASP's finite field at one k-point, so the index and κ with our DFT code's ε∞ haven't been compared with measurements.", "properties": {"density": {"bar": "met", "least_change_taken_as_resolved": "12%"}, "Young's modulus": {"bar": "missed, with an error in a change of 21% (23% among films), against a bar of 11% and 64% for predicting no change", "least_change_taken_as_resolved": "26%"}, "refractive index": {"bar": "missed, with an error in a change of 4.1% among films, against a bar of 3.5% and 19% for predicting no change", "least_change_taken_as_resolved": "7%"}, "dielectric constant κ": {"bar": "missed, with an error in a change of 37% (45% among films), against a bar of 15% and 90% for predicting no change", "least_change_taken_as_resolved": "57%"}, "mean bond length": {"bar": "missed, with an error in a change of 2.7% among films, against a bar of 2% and 22% for predicting no change", "least_change_taken_as_resolved": "4%"}, "mean coordination number": {"bar": "missed, with an error in a change of 13% (15% among films), against a bar of 10% and 69% for predicting no change", "least_change_taken_as_resolved": "17%"}}}, "atoms_in_the_cell": {"Ga": 2, "Hf": 10, "In": 22, "O": 61, "Zn": 5}, "density_g_per_cm3": 7.525, "youngs_modulus_gpa": 107.347, "mean_coordination": 5.641, "mean_bond_length_angstrom": 2.125, "formation_energy_ev_per_atom": -2.34, "static_dielectric_constant": 18.044, "refractive_index": 2.13, "bulk_modulus_gpa": 112.831, "shear_modulus_gpa": 40.012, "electronic_dielectric_constant": 4.356, "hse06_gap_between_levels_at_gamma_ev": 2.988, "failures": [], "structure_from_the_learned_potential": {"cubic_cell_side_angstrom": 10.867, "positions_angstrom": {"Ga": [[1.424, 1.311, 1.637], [7.682, 1.814, 8.861]], "Hf": [[1.234, 2.639, 9.628], [1.592, 4.651, 1.446], [9.715, 7.203, 6.255], [1.327, 6.856, 10.263], [1.583, 4.973, 7.169], [2.309, 8.7, 5.054], [6.724, 6.328, 8.306], [3.442, 1.018, 4.578], [7.213, 6.694, 3.397], [9.538, 4.557, 9.556]], "In": [[4.935, 1.563, 10.251], [5.344, 8.442, 10.484], [6.903, 4.065, 0.627], [4.623, 10.011, 2.331], [2.021, 3.96, 4.349], [7.811, 1.046, 5.132], [4.086, 6.463, 2.411], [2.057, 10.203, 10.216], [1.14, 8.683, 1.925], [5.516, 3.41, 3.453], [4.951, 2.925, 6.847], [8.588, 9.308, 2.706], [9.243, 8.612, 9.993], [5.747, 8.846, 5.242], [0.061, 10.069, 7.234], [6.967, 9.685, 7.994], [0.022, 0.574, 4.049], [3.489, 8.139, 8.236], [10.417, 2.409, 6.759], [7.934, 4.226, 6.033], [9.279, 3.515, 2.952], [9.428, 1.007, 0.335]], "O": [[8.284, 7.356, 1.828], [2.782, 5.503, 5.661], [3.81, 8.032, 6.214], [4.972, 3.541, 0.004], [5.801, 4.94, 6.944], [2.829, 3.822, 8.549], [4.856, 6.564, 9.163], [1.857, 1.746, 3.456], [7.242, 8.022, 9.562], [0.523, 8.379, 5.892], [8.779, 9.949, 0.666], [8.406, 0.119, 8.771], [2.974, 8.334, 10.322], [2.493, 7.815, 3.288], [0.67, 6.635, 1.468], [4.888, 8.11, 1.522], [9.549, 8.615, 7.859], [0.771, 4.737, 10.413], [10.057, 2.67, 10.103], [8.045, 5.012, 4.089], [0.387, 4.301, 3.016], [6.593, 8.917, 3.335], [0.699, 1.204, 8.061], [6.681, 10.515, 6.109], [7.485, 1.981, 10.736], [1.878, 6.633, 8.346], [9.999, 6.576, 9.975], [2.429, 10.455, 1.617], [3.189, 4.642, 2.742], [3.994, 3.109, 4.84], [4.995, 9.615, 8.814], [0.666, 0.769, 10.801], [9.851, 0.404, 5.869], [7.222, 2.846, 2.395], [1.396, 3.096, 6.07], [8.564, 3.027, 7.767], [3.939, 1.124, 6.497], [2.988, 1.174, 9.6], [5.566, 10.849, 0.648], [6.547, 2.737, 5.384], [0.023, 5.665, 6.07], [5.967, 5.28, 2.245], [8.575, 7.61, 4.693], [2.013, 2.815, 0.727], [4.035, 9.884, 4.345], [10.642, 9.558, 3.159], [10.404, 1.622, 2.213], [5.339, 6.802, 4.288], [0.108, 3.95, 8.198], [4.911, 1.222, 3.124], [7.499, 4.976, 9.661], [5.891, 1.918, 8.426], [8.523, 5.829, 7.338], [2.935, 5.892, 0.409], [8.125, 0.418, 3.204], [9.035, 4.48, 0.968], [1.984, 9.716, 8.072], [1.753, 10.665, 5.184], [9.278, 2.742, 4.964], [6.516, 7.827, 6.937], [0.458, 8.749, 10.696]], "Zn": [[4.567, 6.041, 5.865], [6.805, 1.002, 1.862], [9.664, 6.278, 1.189], [2.617, 0.701, 7.687], [3.943, 4.861, 9.858]]}}, "structure_relaxed_by_dft": {"cubic_cell_side_angstrom": 10.828, "positions_angstrom": {"Ga": [[1.416, 1.293, 1.634], [7.652, 1.837, 8.829]], "Hf": [[1.228, 2.595, 9.574], [1.589, 4.61, 1.411], [9.632, 7.192, 6.219], [1.348, 6.829, 10.213], [1.573, 4.981, 7.094], [2.291, 8.635, 5.06], [6.697, 6.314, 8.305], [3.429, 1.014, 4.577], [7.15, 6.678, 3.338], [9.501, 4.548, 9.479]], "In": [[4.926, 1.528, 10.213], [5.373, 8.535, 10.48], [6.871, 4.039, 0.636], [4.611, 9.931, 2.364], [1.99, 3.942, 4.301], [7.735, 1.084, 5.118], [4.052, 6.418, 2.381], [2.05, 10.162, 10.181], [1.145, 8.638, 1.925], [5.49, 3.409, 3.484], [4.781, 2.995, 6.928], [8.556, 9.262, 2.73], [9.209, 8.554, 10.005], [5.734, 8.805, 5.243], [0.033, 10.039, 7.224], [7.037, 9.64, 7.956], [0.001, 0.558, 4.037], [3.516, 8.114, 8.228], [10.374, 2.411, 6.722], [7.85, 4.235, 6.035], [9.227, 3.506, 2.946], [9.379, 0.996, 0.318]], "O": [[8.242, 7.334, 1.771], [2.712, 5.563, 5.55], [3.814, 7.993, 6.21], [4.944, 3.504, 0.014], [5.773, 4.964, 6.932], [2.984, 3.807, 8.355], [4.843, 6.558, 9.127], [1.846, 1.746, 3.447], [7.221, 7.996, 9.554], [0.489, 8.351, 5.896], [8.725, 9.911, 0.688], [8.43, 0.16, 8.761], [2.977, 8.306, 10.302], [2.496, 7.781, 3.283], [0.692, 6.594, 1.451], [4.877, 8.051, 1.515], [9.438, 8.605, 7.83], [0.811, 4.708, 10.333], [10.027, 2.655, 10.048], [7.99, 5.023, 4.088], [0.362, 4.295, 2.979], [6.544, 8.898, 3.314], [0.704, 1.19, 8.023], [6.694, 10.462, 6.089], [7.434, 1.962, 10.718], [1.892, 6.604, 8.295], [9.989, 6.544, 9.925], [2.429, 10.408, 1.616], [3.19, 4.579, 2.696], [3.946, 3.115, 4.846], [5.023, 9.613, 8.752], [0.651, 0.759, 10.741], [9.792, 0.418, 5.856], [7.189, 2.834, 2.42], [1.394, 3.087, 6.036], [8.553, 3.071, 7.769], [3.948, 1.111, 6.477], [2.977, 1.168, 9.552], [5.541, 10.749, 0.644], [6.464, 2.75, 5.423], [10.818, 5.655, 6.037], [5.945, 5.258, 2.22], [8.543, 7.623, 4.619], [2.02, 2.777, 0.699], [4.011, 9.835, 4.369], [10.607, 9.504, 3.152], [10.36, 1.611, 2.2], [5.307, 6.768, 4.263], [0.159, 3.926, 8.158], [4.916, 1.202, 3.13], [7.457, 4.943, 9.636], [5.865, 1.938, 8.395], [8.529, 5.799, 7.374], [2.94, 5.854, 0.392], [8.119, 0.416, 3.218], [9.01, 4.442, 0.947], [1.969, 9.647, 8.042], [1.739, 10.609, 5.164], [9.21, 2.766, 4.961], [6.579, 7.789, 6.899], [0.457, 8.711, 10.66]], "Zn": [[4.523, 6.019, 5.845], [6.77, 0.98, 1.888], [9.643, 6.229, 1.204], [2.623, 0.643, 7.644], [3.978, 4.843, 9.803]]}}, "run_times": ["r²SCAN response to a field in our DFT code, 4 runs (100 to 103 atoms): 34 to 38 s each on one H100."]}